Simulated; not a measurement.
{"film": "amorphous In–Ga–Zn oxide (In:Ga:Zn = 3:1:1)", "defect": "one H in an oxygen vacancy", "method": "Plane-wave PAW DFT in VASP 6.6.1, with the potentials In_d, Ga_d_GW, Zn, O and H, at 450 eV, in a periodic amorphous cell of about 72 metal atoms, made self-consistent at the one k-point (¼, ¼, ¼). Each run begins with a rough one in PBEsol, which in a charged cell gives a BRMIX warning, as it starts from neutral atoms. Every run is a single point at a structure that r²SCAN relaxed in our DFT code, in a cell that a learned potential had quenched. A defect's structure is a minimum from a search about one site. It needn't be the lowest there, nor its charge the stable one. The cell has one defect for about 100 O, and a uniform background cancels any charge. Its O are matched to the perfect film's by the least movement, which also names any vacant site, and a distance from the defect is from the nearest of that site and its H. r²SCAN and LAK are meta-GGAs, and HSE06 is a screened hybrid. A shift is a core electron's binding energy, as XPS sees it, less its element's mean in the perfect cell. An initial-state shift has no hole, and is that of the depth of r²SCAN's 1s level, for the metals too. A shift with the hole comes from the cost in total energy of taking an electron from one atom's O 1s, In 3d, Ga 2p or Zn 2p shell and out of the cell, while the valence electrons relax, without spin, and the atoms and the other core electrons are held. That cost less the 1s level's depth is set against its mean over eight O, or two atoms of that metal, drawn at random from the perfect cell, and the difference is added to the initial-state shift. A defect's cell is aligned with the perfect one on the levels of the half of the atoms that lie furthest from the defect. The atoms described are any hydroxyl's O, the nearest metal to any H on metal and, where electrons are trapped, the nearby metal or pair of metals whose spheres gain most s electrons in r²SCAN. Beside an H, those must also match the metals that hold the electrons in our DFT code. If that leaves no O or no metal, the most changed one is added, which is that within 4 Å whose 1s level the defect moves most, up or down. In, Ga and Zn count as bonded to O within 2.65, 2.35 and 2.5 Å, and to H within 2.45, 2.2 and 2.25, and H to O within 1.3.", "film's_making": "The film is modelled by 8 cubic, periodic and stoichiometric cells of 168 atoms, with no surface and no hydrogen of their own. A learned potential cooled each from a melt, at 10 K/ps from 1,900 to 700 K, at no pressure. r²SCAN relaxed the cells to zero pressure, though a cube keeps a shear stress of about 1 GPa, and aged them: it put a vacancy (neutral, and +2) or a proton at each O, or a hydride beside each metal atom, relaxed, undid that and relaxed again, and kept any form that was over 0.04 eV lower with no O–O or metal–metal bond. A wider search can still find lower ones. A sputtered or ALD film isn't made so, and its structure may differ.", "known_errors": "An initial-state shift can have the wrong sign beside a defect: in our first 450 or so defects, r²SCAN's hole added 0.4 to 1.0 eV at a hydroxyl, and took 0.3 to 1.0 eV from a metal with trapped electrons, 0.2 ± 0.1 from a hydride's metal and 0.1 ± 0.2 from an O beside a vacancy. Beside a charged defect that was alone, with no free carriers, the shifts would be roughly 0.2 eV higher for each positive charge and lower for each negative one, which can be 100% of them, and that isn't added. The few drawn atoms leave the zero of the shifts with a hole unsure by about 0.04 eV, or 8% of a shift of 0.5 eV. In five defects' cells, a cutoff of 600 eV or four k-points moved r²SCAN's shifts by at most 0.01 eV, or 2% of their mean size. Between gases, such shifts were within about 5% of those of PySCF with all electrons, though each metal had only two or three gases. No larger cell was tried, and no second code has repeated a film.", "lab_check": "Against hydroxyls' measured O 1s shifts in eight crystalline hydroxides and oxyhydroxides, r²SCAN's were 14% (0.16 eV) off on average, mostly too small, which passes our bar of 25%. LAK's and HSE06's were 12% off. In amorphous InGaZnO₄, ZnGa₂O₄ and ZnAl₂O₄, seven separations of O 1s from a metal's line, less the same in that metal's own oxide, were 92% (0.23 eV) off in r²SCAN, which misses that bar, though the sources themselves scatter by 0.1 to 0.3 eV. The shifts of metal–metal bonds in GaSe and InSe had the right sign and were 33% too small, but are too few for a test. No shift at a vacancy or a hydride was checked.", "series": "XPS shifts: single H atoms in oxygen vacancies in amorphous In–Ga–Zn oxide (In:Ga:Zn = 3:1:1)", "cell": {"name": "cell 7, site 115", "atoms_with_no_defect": "In42 Ga14 Zn14 O98", "side_Å": 12.91, "film's_density_g/cm³": 6.27}, "charge": "+1", "hydrogen_is": "H on metal", "metals_about_the_vacant_site_in_the_perfect_film": "In2GaZn", "atoms_within_4_Å_of_the_defect_or_described_below,_by_their_numbers_in_this_cell,_xyz_in_Å": "the vacant site: 0.14 0.15 -0.17; H 167: 0.00 0.00 0.00; Ga 47: -0.71 -1.30 -0.51; In 8: 1.12 1.45 1.26; In 39: 1.48 0.16 -2.02; O 152: 0.14 -1.39 -2.21; O 116: -0.41 0.68 2.44; O 139: 2.49 1.17 -0.44; O 129: 0.14 2.84 0.01; Zn 64: -1.47 2.03 -1.24; O 76: -2.47 1.14 0.18; O 77: 0.00 1.68 -2.46; O 95: 2.03 -0.31 1.92; O 91: -0.38 -2.89 0.34; O 151: -2.37 -1.25 -1.24; Ga 50: -2.16 0.69 1.96; O 154: 2.46 -2.11 -0.76; O 159: -2.75 -1.12 1.76; In 1: 3.54 -0.65 0.58; In 15: 0.79 -0.69 3.57; In 25: 1.20 3.37 -1.80", "about_this_form": ["The film doesn't go back once this defect is undone, so its changes include a lasting rearrangement."], "atoms": [{"line": "O 1s of atom 95", "is": "the most changed O within 4 Å", "neighbours_(and_how_many_O_each_metal_has)": "In at 2.04 Å (6 O), In at 2.10 Å (5 O), In at 2.10 Å (6 O)", "from_the_defect_Å": 2.81, "in_the_perfect_film": "In at 2.05 Å (6 O), In at 2.12 Å (6 O), In at 2.15 Å (6 O), In at 2.53 Å (6 O)", "moved_from_there_Å": 0.5, "initial-state_shift_in_r²SCAN_eV": -0.64, "of_which_the_change_from_the_perfect_film_eV": -0.31, "shift_with_the_hole_eV": {"r²SCAN": -0.67, "LAK": -0.67, "HSE06": -0.67}}, {"line": "Ga 2p of atom 47", "is": "the nearest metal to an H on metal", "neighbours": "O at 1.82, 1.82 and 1.91 Å; H at 1.56 Å; nearest metal In at 3.01 Å", "from_the_defect_Å": 1.56, "in_the_perfect_film": "O at 1.80, 1.82, 1.82 and 1.92 Å; nearest metal In at 2.95 Å", "moved_from_there_Å": 0.12, "initial-state_shift_in_r²SCAN_eV": 0.41, "of_which_the_change_from_the_perfect_film_eV": 0.23, "shift_with_the_hole_eV": {"r²SCAN": 0.25, "LAK": 0.26, "HSE06": 0.26}}], "other_atoms_within_4_Å": {"columns": "the atom (and its neighbours), its distance from the defect in Å, its initial-state shift in r²SCAN, and the change in that from the perfect film, in eV", "rows": ["In 8 (5 O and 1 H, was 6 O) 2.17 -0.12 0.30", "In 39 (4 O, was 6 O) 2.28 0.70 0.36", "O 152 (In2GaZn) 2.55 0.47 0.18", "O 116 (In2Ga) 2.56 -0.12 -0.05", "O 139 (In4) 2.58 0.48 0.30", "O 129 (In3Zn) 2.70 0.52 -0.01", "Zn 64 (5 O) 2.70 0.46 0.17", "O 76 (InGa2Zn) 2.73 0.15 -0.06", "O 77 (In3Zn) 2.76 0.52 0.11", "O 91 (In3Ga, was In2Ga) 2.93 0.42 -0.12", "O 151 (In2Ga) 2.95 -0.06 -0.14", "Ga 50 (4 O) 2.99 0.14 -0.05", "O 154 (In3, was In4) 3.30 0.10 -0.30", "O 159 (In3Ga) 3.45 0.51 0.00", "In 1 (6 O) 3.57 -0.31 -0.08", "In 15 (6 O) 3.72 -0.33 -0.06", "In 25 (5 O) 3.76 0.33 0.01"]}, "initial-state_shifts_in_r²SCAN_of_the_cell's_97_O": {"mean_change_from_the_perfect_film_of_the_11_within_4_Å_eV": -0.04, "greatest_eV": {"here": 0.81, "at_the_same_sites_in_the_perfect_film": 0.7}, "number_over_+0.8_eV": {"here": 1, "at_the_same_sites_in_the_perfect_film": 0}}, "rough_addition_to_the_shifts_beside_the_defect_if_it_were_alone,_with_no_background_or_free_carriers,_as_a_point_charge_in_the_film's_calculated_static_permittivity_eV": 0.19, "mean_seconds_for_one_hole_on_16_vCPUs,_with_the_last_two_starting_from_r²SCAN's_orbitals": {"the start in PBEsol": 221, "r²SCAN": 323, "LAK": 384, "HSE06": 2483}, "run_times": ["r²SCAN ground state, with core levels and field gradients, in VASP, 2 runs (168 atoms): 625 to 654 s each on 16 vCPUs (AMD EPYC, Intel Xeon).", "single points with a core hole in r²SCAN, then LAK, then HSE06, in VASP, 2 runs (168 atoms): 2,669 to 4,157 s each on 16 vCPUs (AMD EPYC).", "LAK ground state, with core levels and field gradients, in VASP (168 atoms): 1,034 s on 16 vCPUs (AMD EPYC).", "HSE06 ground state, with core levels and field gradients, in VASP (168 atoms): 2,882 s on 16 vCPUs (AMD EPYC)."]}